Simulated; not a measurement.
{"formula": "ScPdP", "space_group": "P2_1/m", "property": "optical response and colour of a metal", "method": {"name": "r²SCAN", "program": "dft", "known_error": "In our tests on 21 metals, its reflectance near 633 nm missed the measured one by 4 percentage points in the median, but by 19 to 28 in copper, TiN and AuAl₂, and in an earlier test by 38 in VN."}, "notes": ["The spectrum is that of independent particles, without local fields or spin–orbit coupling. The free electrons' damping isn't calculated, but taken as 0.1 eV. The transitions between bands are smeared by 0.1 eV, and their lifetimes, which would smooth peaks and dips, are left out.", "A reflectance is a flat surface's at normal incidence, and the colour is that of its mirror reflection in daylight. They and ε are means over polarisations. The film is free-standing and has that mean ε, and the sunlight is AM1.5G. The sphere is far smaller than the wavelength, and a value for a range is a mean over photon energy."], "caution": "Some of these results are doubtful; see the notes after them.", "values": {"unscreened_plasma_energy_of_free_electrons_eV": null, "polarisation_of_plasmon_and_onset": "none, as they are those of the mean ε", "lowest_plasmon_eV": null, "interband_onset_eV": null, "reflectance_percent": {"450 nm": 49, "550 nm": 49, "633 nm": 47, "650 nm": 46}, "permittivity_at_633_nm": {"ε1": 16, "ε2": 17}, "interband_ε2": {"0.5 eV": 21, "0.75 eV": 17, "1 eV": 13, "1.25 eV": 15, "1.5 eV": 15, "2 eV": 18, "3 eV": 16, "5 eV": 8.4}, "colour_CIELAB": {"L*": 75, "a*": -1, "b*": 0, "C*": 1}, "sunlight_absorbed_by_an_opaque_piece_percent": 54, "daylight_through_a_10_nm_film_percent": 21, "width_of_hyperbolic_range_eV": 0.0, "absorption_of_a_small_sphere_in_water_um2_per_um3": {"400 to 700 nm": 10, "700 to 1350 nm": 3.5}, "mean_interband_ε2_from_800_to_2500_nm": 15}, "structure": {"cell": {"a": 6.573, "b": 3.827, "c": 11.286, "beta": 90.33}, "sites": [["Sc", "2e", 0.0364, 0.25, 0.1207], ["Sc", "2e", 0.1615, 0.25, 0.4201], ["Sc", "2e", 0.5393, 0.25, 0.21], ["Pd", "2e", 0.1208, 0.25, 0.7084], ["Pd", "2e", 0.5036, 0.25, 0.5926], ["Pd", "2e", 0.6448, 0.25, 0.9574], ["P", "2e", 0.2444, 0.25, 0.9157], ["P", "2e", 0.7568, 0.25, 0.4175], ["P", "2e", 0.756, 0.25, 0.7505]], "relaxed_in": "r²SCAN", "starting_structure": "a calculated one from the Alexandria database"}, "ground_state": {"method": "r²SCAN", "program": "dft", "energy_above_hull_meV_per_atom": 8, "magnetic_order": "none"}, "notes_on_the_results": {"notes": ["In this method it is a semimetal, whose few free carriers depend on how the Fermi level is smeared. Their plasma energy comes out about 1.2 eV (1.4 along b, 1.2 at 41° from c and 0.9 at 41° from a), which is too rough to count as a value, and the plasmon gets none either.", "Up to 8 eV, the mean ε₂ of the transitions between bands has a local peak of 20 at 2.2 eV. It is already over 1 at 0.3 eV, the lowest energy that is looked at, so no onset is given.", "At 633 nm, depending on the polarisation, the reflectance runs from 45 to 48%, a contrast of 3 points.", "The absorption of a small sphere of it in water has no strong, clear peak between 0.5 and 5 eV, but rises to 51 μm² per μm³ by 5 eV. The sphere's plasmon needs ε₁ near −3.5 and a small ε₂.", "From 3.40 eV to 4.47 eV, ε₁ is negative for one polarisation and positive for another, and that is the widest of several such stretches. But to count as hyperbolic it has to be larger in size than ε₂ in both, and no such range is 0.05 eV wide. Within that stretch it comes nearest at 3.72 eV, where ε is −1.7 + 13i at 20° from c and 1.6 + 12i at 19° from a.", "The remaining notes are on the crystal's structure and ground state.", "The crystal lies 8 meV per atom above another structure of this formula, one built by analogy with a form of ScPtP, in space group Pnma."]}, "run_times": {"this_property": ["r²SCAN single point with independent-particle optics (18 atoms, 210 k-points, 105-point k-mesh for the optics, 249 bands, k·p interpolation between the k-points): 55 s on 16 vCPUs (Intel Xeon)."]}}